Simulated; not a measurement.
{"formula": "Li4NH", "space_group": "I4_1/a", "property": "infrared spectrum", "method": {"name": "r²SCAN, from the harmonic vibrations at Γ and the Born charges", "program": "dft", "known_error": "In our tests of r²SCAN on 200 measured infrared and Raman lines of 41 crystals, half of the frequencies were within 1.6% and nine in ten within 7%, soft ones worst, but no intensity was compared with a measurement."}, "notes": ["By symmetry, the optical modes are 3Ag + 5Bg + 5Eg, seen in Raman spectra alone; 4Au + 4Eu, seen in infrared spectra alone; and 3Bu, seen in neither.", "Only a few kinds of bond are examined in naming a mode's motion, so it may also stretch others.", "The lines are at their harmonic, transverse frequencies. Stability away from Γ wasn't calculated. Intensities are areas, averaged over directions and for a mole of the formula as it's written. A relative one has the largest as 100, and is null where symmetry forbids the line. Brackets give the direction of the field that is absorbed. Only the main shares of the kinetic energy are given.", "The remaining notes are on the crystal's structure and ground state.", "The gap in r²SCAN is typically 20 to 30% too narrow, by our tests."], "values": {"infrared_active_lines": 8, "strongest_line_cm-1": 860, "its_intensity_km_per_mol": 1847, "total_intensity_km_per_mol": 5180, "highest_polar_longitudinal_frequency_cm-1": 977, "lines": [{"frequency_cm-1": 173, "symmetry": "Ag", "relative_intensity": null, "raman_active": true, "kinetic_energy": "Li 100%"}, {"frequency_cm-1": 207, "symmetry": "Eu (⊥ c)", "relative_intensity": 16, "raman_active": false, "kinetic_energy": "Li 94%"}, {"frequency_cm-1": 225, "symmetry": "Bg", "relative_intensity": null, "raman_active": true, "kinetic_energy": "Li 91%"}, {"frequency_cm-1": 269, "symmetry": "Au (∥ c)", "relative_intensity": 2, "raman_active": false, "kinetic_energy": "Li 94%"}, {"frequency_cm-1": 274, "symmetry": "Eg", "relative_intensity": null, "raman_active": true, "kinetic_energy": "Li 96%"}, {"frequency_cm-1": 286, "symmetry": "Bu", "relative_intensity": null, "raman_active": false, "kinetic_energy": "Li 100%"}, {"frequency_cm-1": 325, "symmetry": "Ag", "relative_intensity": null, "raman_active": true, "kinetic_energy": "Li 100%", "motion": "stretches Li–N"}, {"frequency_cm-1": 410, "symmetry": "Eg", "relative_intensity": null, "raman_active": true, "kinetic_energy": "N 83%, Li 16%"}, {"frequency_cm-1": 415, "symmetry": "Eu (⊥ c)", "relative_intensity": 16, "raman_active": false, "kinetic_energy": "Li 89%"}, {"frequency_cm-1": 458, "symmetry": "Au (∥ c)", "relative_intensity": 42, "raman_active": false, "kinetic_energy": "N 59%, Li 41%", "motion": "stretches Li–N"}, {"frequency_cm-1": 463, "symmetry": "Bg", "relative_intensity": null, "raman_active": true, "kinetic_energy": "Li 95%", "motion": "stretches Li–N"}, {"frequency_cm-1": 480, "symmetry": "Eg", "relative_intensity": null, "raman_active": true, "kinetic_energy": "Li 87%", "motion": "stretches Li–N"}, {"frequency_cm-1": 482, "symmetry": "Bg", "relative_intensity": null, "raman_active": true, "kinetic_energy": "N 95%", "motion": "stretches Li–N"}, {"frequency_cm-1": 498, "symmetry": "Eu (⊥ c)", "relative_intensity": 61, "raman_active": false, "kinetic_energy": "N 52%, Li 48%", "motion": "stretches Li–N"}, {"frequency_cm-1": 553, "symmetry": "Bu", "relative_intensity": null, "raman_active": false, "kinetic_energy": "Li 100%"}, {"frequency_cm-1": 556, "symmetry": "Au (∥ c)", "relative_intensity": 0, "raman_active": false, "kinetic_energy": "Li 84%", "motion": "stretches Li–N"}, {"frequency_cm-1": 579, "symmetry": "Bg", "relative_intensity": null, "raman_active": true, "kinetic_energy": "Li 100%"}, {"frequency_cm-1": 579, "symmetry": "Eg", "relative_intensity": null, "raman_active": true, "kinetic_energy": "Li 96%", "motion": "stretches Li–N"}, {"frequency_cm-1": 609, "symmetry": "Ag", "relative_intensity": null, "raman_active": true, "kinetic_energy": "Li 100%"}, {"frequency_cm-1": 616, "symmetry": "Bu", "relative_intensity": null, "raman_active": false, "kinetic_energy": "Li 100%", "motion": "stretches Li–N"}, {"frequency_cm-1": 711, "symmetry": "Au (∥ c)", "relative_intensity": 43, "raman_active": false, "kinetic_energy": "H 83%, Li 17%", "motion": "stretches Li–H"}, {"frequency_cm-1": 814, "symmetry": "Bg", "relative_intensity": null, "raman_active": true, "kinetic_energy": "H 87%", "motion": "stretches Li–H"}, {"frequency_cm-1": 860, "symmetry": "Eu (⊥ c)", "relative_intensity": 100, "raman_active": false, "kinetic_energy": "H 95%", "motion": "stretches Li–H"}, {"frequency_cm-1": 904, "symmetry": "Eg", "relative_intensity": null, "raman_active": true, "kinetic_energy": "H 94%", "motion": "stretches Li–H"}]}, "structure": {"origin_choice": 2, "cell": {"a": 4.831, "c": 9.832}, "sites": [["Li", "16f", 0.1922, 0.0441, 0.2824], ["N", "4a", 0, 0.25, 0.125], ["H", "4b", 0, 0.25, 0.625]], "relaxed_in": "r²SCAN", "starting_structure": "a measured one from the Crystallography Open Database"}, "ground_state": {"method": "r²SCAN", "program": "dft", "energy_above_hull_meV_per_atom": 0, "magnetic_order": "none"}, "notes_on_the_results": {"notes": ["The Born charges, as means over directions and each element's atoms, are 0.84 for Li, −2.40 for N and −0.98 for H."]}, "run_times": {"this_property": ["r²SCAN DFPT Γ-point phonons, permittivity and Born charges with their ground state (12 atoms, 128 k-points, further k-points of its own for the field's response): 18 s on 4 vCPUs (AMD EPYC 9R45)."]}}